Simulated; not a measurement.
{"formula": "CaMgGe", "space_group": "Pnma", "property": "point defect", "of": {"defect": "Li on Mg's site"}, "method": {"name": "DD-RSH-CAM supercell at one k-point, with the atoms held where r²SCAN left them after a search in PBEsol, and corrected for its size", "program": "VASP 6.6.1, with our DFT code for the band gap and the permittivities, and pydefect 0.10.1 for the correction", "known_error": "Four deep acceptors' levels were 0.4 to 1.2 eV deeper than measured."}, "notes": ["Those differ slightly, which adds to the error of any difference between the runs, and can by itself fail a check.", "Only the nearest neighbours are listed, so longer bonds may be left out.", "A shallow level's depth isn't the hybrid's own, since the model takes its mass and permittivity from the study in r²SCAN."], "caution": "Some of these results are doubtful; see the notes after them.", "values": {"host_band_gap_eV": 0.19, "stable_charges": [0, -1], "transition_levels": [{"charges": "0/-1", "above_valence_band_eV": 0.0, "below_conduction_band_eV": 0.19, "kind": "shallow acceptor"}]}, "structure": {"cell": {"a": 7.5, "b": 4.439, "c": 8.33}, "sites": [["Ca", "4c", 0.0197, 0.25, 0.1805], ["Mg", "4c", 0.1428, 0.25, 0.5634], ["Ge", "4c", 0.2691, 0.25, 0.8856]], "relaxed_in": "r²SCAN", "starting_structure": "a calculated one from the Materials Project"}, "ground_state": {"method": "r²SCAN", "program": "our DFT code", "energy_above_hull_meV_per_atom": 0, "magnetic_order": "none"}, "notes_on_the_results": {"notes": ["Charges from +1 to −1 were calculated, in a supercell of 48 atoms whose images lie 11.2 Å apart. There, at one mean-value k-point, away from Γ, VASP relaxed six defect structures with PBEsol, and then, with r²SCAN, the best at each charge that the defect held. A relaxation stops, often at its first step in the second functional, once it is predicted to gain under 4 meV more in the first or 8 meV in the second, and that gain is counted. One that runs out of steps may have up to 50 meV left. The size correction (after Kumagai and Oba) uses a static permittivity of 24 to 28 by axis, from our DFT code's perturbation theory with r²SCAN. That functional gives this crystal a direct gap of only 0.28 eV, so the permittivity is a rough one, from a coarse k-mesh that avoids the points of high symmetry.", "VASP then ran DD-RSH-CAM on two of the defect's structures and on the perfect cell, with the atoms held. Those are the states that were stable in r²SCAN or might become so, and the hybrid hasn't tested any other charge. The valence-band top is the perfect cell's highest level, moved by r²SCAN's step from its k-point to the true top, and the gap of 0.2 eV is DD-RSH-CAM's by our DFT code. DD-RSH-CAM's share of exact exchange falls from 100% at short range to 6% at long range, which is the inverse of the crystal's electronic permittivity, and is half way between at 0.4 Å.", "As the Fermi level rises through the gap, the defect's charge goes from 0 to −1. (0/−1) is shallow: no deeper state of its hole was found, and a hydrogen-like model with a calculated band mass of 0.3 free-electron masses binds it by under 0.01 eV. No positive state was found to be stable in the gap.", "Counting from the valence-band top, the study from r²SCAN's energies, in HSE06's gap of 0.3 eV, has (0/−1) shallow, under 0.01 eV from the valence-band top by a hydrogen-like model.", "At a charge of −1, it has 4 Ge at 2.74 to 2.87 Å, 2 Mg at 3.20 to 3.24 Å and 3 Ca at 3.26 Å, where Mg had 4 Ge at 2.75 to 2.85 Å, 2 Mg at 3.26 Å and 3 Ca at 3.31 Å.", "In DD-RSH-CAM some of the charge is in a band at a charge of 0, so that state is left out.", "These further numbers aren't settled. A state at a charge of 0 isn't counted, since some of the charge is in a band. If it is counted, then by DD-RSH-CAM's own states, at 0 and −1, (0/−1) lies 0.09 eV inside the valence band. The energy of so spread a hole depends on the cell. At its one k-point, the perfect crystal's highest filled level lies 0.35 eV below the valence-band top, and the hole gains up to 0.12 eV by exchange with itself.", "The remaining notes are on the crystal's structure and ground state.", "Learned potentials relaxed some other structures of this formula and put them higher, and DFT didn't calculate them, so one may still be lower.", "In r²SCAN, a gap as narrow as this crystal's is often half the real one, or less."]}, "run_times": {"this_property": ["Our DFT code, r²SCAN DFPT permittivity and Born charges with their ground state (12 atoms, 144 k-points, further k-points of its own for the field's response): 99 s on 16 vCPUs (AMD EPYC).", "Our DFT code, RPA@r²SCAN dielectric matrix at one q-point with its ground state (12 atoms, 2 k-points, 1,157 empty bands, 150 eV screening cutoff): 21 s on 16 vCPUs (AMD EPYC).", "Our DFT code, DD-RSH-CAM single point (12 atoms, 54 k-points): 68 s on 16 vCPUs (AMD EPYC).", "Our DFT code, DD-RSH-CAM's screened stand-in single point with band energies, 3 runs (12 atoms, 54 k-points, bands at 4 k-points): 1.9 to 2.0 min each on 16 vCPUs (AMD EPYC), summing to 6.0 min.", "Our DFT code, r²SCAN single point (12 atoms, 45 k-points): 7 s on 4 vCPUs (AMD EPYC).", "Our DFT code, HSE06 single point with band energies, 2 runs (12 atoms, 54 k-points, bands at 4 k-points): 96 s to 2.0 min each on 16 vCPUs (AMD EPYC).", "Our DFT code, r²SCAN single point with band energies (12 atoms, 72 k-points, bands at 4 k-points): 12 s on 4 vCPUs (AMD EPYC).", "Our DFT code, r²SCAN DFPT permittivity and Born charges with their ground state (12 atoms, 45 k-points): 3.3 min on 16 vCPUs (AMD EPYC).", "Our DFT code, r²SCAN DFPT Γ-point phonons with their ground state (12 atoms, 45 k-points): 9.2 min on 16 vCPUs (AMD EPYC).", "pydefect, finite-size charge corrections, 6 runs: 1 to 3 s each on 4 vCPUs, summing to 12 s.", "Its runs, timed or not, include those on the perfect crystal, and the semilocal search for the defect's structures."]}}